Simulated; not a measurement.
{"formula": "MgZn2Ti3O8", "space_group": "C2/m", "property": "Bader charges", "method": {"name": "r²SCAN+U (U = 1.4 eV on Ti), with Bader's analysis of the density", "program": "our DFT code", "known_error": "In our tests on over 100 crystals, our DFT code's and VASP's mean charges of an element differed by 0.01 e in the median, and by about 0.3 e at most, in perchlorates, where our DFT code's match a calculation with all the electrons."}, "notes": ["Sites are numbered by element in the order of the structure's list, and are given only where an element's atoms differ by 0.05 e or more.", "A Bader charge is not an oxidation state: in a salt it's usually smaller, and in an alloy it also counts how the atoms share the space.", "Our own script averages the atoms' charges, and gives any maximum of the density on a bond between two like atoms of a non-metal or metalloid to those atoms.", "The remaining notes are on the crystal's structure and ground state.", "r²SCAN+U can choose the wrong magnetic order, or give one to a crystal that really has none.", "A U can give moments to a compound with one d electron that really has none, as it does the metal SrVO₃, and VO₂, whose ions really pair.", "With a U, an order of the d orbitals can distort a crystal far more than it really does."], "caution": "The crystal's structure or ground state is in some doubt; see the notes after the results.", "structure": {"cell": {"a": 10.315, "b": 6.004, "c": 5.97, "beta": 124.6}, "sites": [["Mg", "2a", 0, 0, 0], ["Zn", "4i", 0.3775, 0, 0.1325], ["Ti", "2c", 0, 0, 0.5], ["Ti", "4f", 0.25, 0.25, 0.5], ["O", "4i", 0.2374, 0, 0.7284], ["O", "4i", 0.2444, 0, 0.2756], ["O", "8j", 0.0066, 0.2275, 0.2668]], "relaxed_in": "r²SCAN+U (U = 1.4 eV on Ti)", "starting_structure": "a calculated one from the Materials Project"}, "values": {"mean_charges_e": {"Mg": 1.75, "Zn": 1.35, "Ti": 2.15, "O": -1.36}, "charges_of_unlike_sites_e": {"Ti1": 2.31, "Ti2": 2.07, "O1": -1.33, "O2": -1.38, "O3": -1.37}, "mean_basin_volumes_Å3": {"Mg": 4.5, "Zn": 10.8, "Ti": 7.5, "O": 12.9}}, "ground_state": {"method": "r²SCAN+U", "program": "our DFT code", "energy_above_hull_meV_per_atom": 32, "magnetic_order": "antiferromagnetic"}, "notes_on_the_results": {"notes": ["The remaining notes are on the crystal's structure and ground state.", "The crystal's relaxation began in space group R-3m with 14 atoms in the primitive cell, and didn't keep that symmetry.", "Learned potentials relaxed some other structures of this formula and put them higher, and DFT didn't calculate them, so one may still be lower."]}, "run_times": {"this_property": ["Our DFT code, r²SCAN+U single point with Bader charges (28 atoms, 126 k-points, spin-polarised): 93 s on 16 vCPUs (AMD EPYC)."]}}